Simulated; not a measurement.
{"formula": "Ca8Pt2Bi", "space_group": "C2/m", "property": "optical response and colour of a metal", "method": {"name": "r²SCAN", "program": "dft", "known_error": "In our tests on 21 metals, its reflectance near 633 nm missed the measured one by 4 percentage points in the median, but by 19 to 28 in copper, TiN and AuAl₂, and in an earlier test by 38 in VN."}, "notes": ["The spectrum is that of independent particles, without local fields or spin–orbit coupling. The free electrons' damping isn't calculated, but taken as 0.1 eV. The transitions between bands are smeared by 0.1 eV, and their lifetimes, which would smooth peaks and dips, are left out.", "A reflectance is a flat surface's at normal incidence, and the colour is that of its mirror reflection in daylight. They and ε are means over polarisations. The film is free-standing and has that mean ε, and the sunlight is AM1.5G. The sphere is far smaller than the wavelength, and a value for a range is a mean over photon energy.", "The lowest plasmon is taken as the first energy at which ε₁ rises through zero with an ε₂ under 2, or under 5 if that zero is sharp. The strongest peak of energy loss can lie far higher. Over 8 eV ε₁ often grazes zero, so the plasmon can be many eV wide, and another zero could have counted. Its energy hasn't been tested against measurement."], "values": {"unscreened_plasma_energy_of_free_electrons_eV": 2.16, "least_unscreened_plasma_energy_over_polarisations_eV": 1.91, "polarisation_of_plasmon_and_onset": "in the direction in which the crystal conducts best", "lowest_plasmon_eV": 10.2, "interband_onset_eV": null, "reflectance_percent": {"450 nm": 41, "550 nm": 47, "633 nm": 55, "650 nm": 56}, "permittivity_at_633_nm": {"ε1": -4.7, "ε2": 10}, "interband_ε2": {"0.5 eV": 37, "0.75 eV": 38, "1 eV": 28, "1.25 eV": 23, "1.5 eV": 19, "2 eV": 9.9, "3 eV": 6.1, "5 eV": 4.4}, "plasmonic_quality_−ε1/ε2_at_633_nm": 0.45, "colour_CIELAB": {"L*": 75, "a*": 4, "b*": 8, "C*": 9}, "sunlight_absorbed_by_an_opaque_piece_percent": 47, "daylight_through_a_10_nm_film_percent": 45, "width_of_hyperbolic_range_eV": 0.0, "absorption_of_a_small_sphere_in_water_um2_per_um3": {"400 to 700 nm": 31, "700 to 1350 nm": 7.2}, "mean_interband_ε2_from_800_to_2500_nm": 29}, "structure": {"cell": {"a": 9.247, "b": 13.501, "c": 5.631, "beta": 103.1}, "sites": [["Ca", "4g", 0, 0.2467, 0], ["Ca", "4i", 0.3827, 0, 0.2063], ["Ca", "8j", 0.1973, 0.1369, 0.5839], ["Pt", "4h", 0, 0.3157, 0.5], ["Bi", "2a", 0, 0, 0]], "relaxed_in": "r²SCAN", "starting_structure": "a calculated one from the Alexandria database"}, "ground_state": {"method": "r²SCAN", "program": "dft", "energy_above_hull_meV_per_atom": 76, "magnetic_order": "none"}, "notes_on_the_results": {"notes": ["The free electrons' plasma energy is 2.16 eV (2.4 at 17° from a, 2.2 at 30° from c and 1.9 along b). The plasmon is given for light polarised in the direction in which the crystal conducts best. That polarisation's ε₁ first rises through zero at 0.64 eV, but with an ε₂ of 34 that is too damped to count as a plasmon. The lowest zero that is sharp, or has little loss, is the plasmon at 10.20 eV.", "For light polarised in the direction in which the crystal conducts best, the ε₂ of the transitions between bands is already over 1 at 0.3 eV, the lowest energy that is looked at, so no onset is given. A clear window, in which it stays under 1 just above the plasmon, is looked for only where the plasmon lies under 5 eV.", "At 633 nm, depending on the polarisation, the reflectance runs from 52 to 58%, a contrast of 5 points by the unrounded values.", "The absorption of a small sphere of it in water has no strong, clear peak between 0.5 and 5 eV, but rises to 85 μm² per μm³ by 5 eV. The sphere's plasmon needs ε₁ near −3.5 and a small ε₂.", "From 2.55 eV to 3.74 eV, ε₁ is negative for one polarisation and positive for another, and that is the widest of several such stretches. But to count as hyperbolic it has to be larger in size than ε₂ in both, and no such range is 0.05 eV wide. Within that stretch it comes nearest at 3.12 eV, where ε is −1.6 + 6.9i nearly perpendicular to the ab plane and 1.1 + 6.6i along b."]}, "run_times": {"this_property": ["r²SCAN single point with independent-particle optics (11 atoms, 200 k-points, 100-point k-mesh for the optics, 209 bands, k·p interpolation between the k-points): 73 s on 16 vCPUs (AMD EPYC)."]}}